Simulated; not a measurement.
{"formula": "CaCdI4", "space_group": "C2/m", "property": "refractive index and optical absorption", "method": {"name": "r²SCAN+rVV10 by independent particles, moved to HSE06's gap, without excitons, local fields, phonons or spin–orbit coupling", "program": "dft", "known_error": "In our tests on 54 crystals with direct gaps over 1.2 eV, it missed the refractive index measured below the gap by 3% on average, while Abbe numbers were about a quarter too high, and absorption near the edge was often only half the measured."}, "notes": ["Local fields would lower the index and the absorption most for light polarised perpendicular to its layers. In our tests on four layered semiconductors, that index less the one within the layers was 0.2 to 0.6 too high, so a large birefringence may be half the real one, and a small one many times too small or of the wrong sign. If p, d or f levels of I form a band edge, spin–orbit coupling mixes them, which can shrink the spread between polarisations.", "The onsets share the error of HSE06's gap. In our tests on 31 oxides and halides of Zn, Cd, Ga, In, Ge, Sn or Sb, HSE06's gap was nearly always narrower than the measured one, by 0.55 eV on average.", "The remaining notes are on the crystal's structure and ground state.", "The gap of a halide in r²SCAN+rVV10 is typically 25 to 35% too narrow, by our tests.", "With spin–orbit coupling a gap in r²SCAN+rVV10 is usually too narrow, so it needn't be nearer the real one than the gap without."], "caution": "Some of these results are doubtful; see the notes after them.", "values": {"refractive_index_at_long_wavelengths": 2.09, "electronic_permittivity": 4.37, "refractive_index_at_589_nm": 2.18, "refractive_index_at_589_nm_by_polarisation": {"nearly perpendicular to the bc plane": 2.16, "at 6° from c": 2.19, "along b": 2.19}, "birefringence_at_long_wavelengths": 0.028, "birefringence_at_589_nm": 0.033, "abbe_number": 17, "onset_of_direct_absorption_at_1_per_μm_eV": 3.45, "onset_above_band_gap_eV": 0.13, "onset_of_direct_absorption_at_10_per_μm_eV": 4.07, "direct_absorption_at_589_nm_per_μm": 0, "efficiency_of_an_ideal_solar_cell_0.5_μm_thick_by_direct_absorption_percent": 1.6}, "structure": {"cell": {"a": 15.834, "b": 4.347, "c": 7.547, "beta": 118.46}, "sites": [["Ca", "2a", 0, 0, 0], ["Cd", "2d", 0, 0.5, 0.5], ["I", "4i", 0.125, 0, 0.469], ["I", "4i", 0.3731, 0, 0.05]], "relaxed_in": "r²SCAN+rVV10", "starting_structure": "a calculated one from the Alexandria database"}, "ground_state": {"method": "r²SCAN+rVV10", "program": "dft", "energy_above_hull_meV_per_atom": 13, "magnetic_order": "none"}, "notes_on_the_results": {"notes": ["Every transition is moved up by 0.53 eV, which makes the least direct gap 3.32 eV, as in HSE06. That is also its band gap.", "The transition across r²SCAN+rVV10's least direct gap, at Γ, is allowed: its Kane energy 2|p|²/m is 1.40 eV, as a mean over polarisations. Another strong transition lies only 0.14 eV higher, and isn't counted.", "Some polarisation reaches 1 per μm at 3.35 eV, and at 3.47 eV all of them do, a spread of 0.12 eV. The first polarisation lies perpendicular to the bc plane and the last along b, 90° apart.", "Up to 10 eV, the mean ε₂, smoothed by 0.1 eV, has a peak of 8.0 at 7.0 eV.", "Spin–orbit coupling, which is left out, narrows the least direct gap by 0.33 eV, and may move the onsets by as much. A solar cell's efficiency could be far from this one."]}, "run_times": {"this_property": ["HSE06 single point with band energies (6 atoms, 48 k-points, bands at 4 k-points): 22 s on 16 vCPUs (Intel Xeon).", "r²SCAN+rVV10 single point with independent-particle optics (6 atoms, 80 k-points, 93 bands, k·p interpolation between the k-points): 61 s on 4 vCPUs (Intel Xeon).", "r²SCAN+rVV10 single point with independent-particle optics (6 atoms, 80 k-points, 1 k-point for the optics, 21 empty bands): 36 s on 4 vCPUs (Intel Xeon).", "Together these used 12 vCPU-minutes."]}}